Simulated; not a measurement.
{"formula": "C14H20Cl2N4O4", "space_group": "P-1", "property": "relaxed structure and formation energy", "method": {"name": "r²SCAN+rVV10", "program": "dft", "known_error": "On molecular and organic crystals with hydrogen in our tests, none with a Hubbard U, it put 14 formation energies 0.1 eV per atom below their measured enthalpies, and made volumes 5% too small, on average. Its competing phases and elements may have used any of our builds. Put on one zero, their energies agreed within 0.13 meV per atom in nine of ten, but about one magnetic run in fifty ended in another state."}, "notes": ["The hull is built from a list of measured and predicted phases of these elements, in the same method. Most of those were relaxed by a learned potential and then loosely by DFT, which in a few left the potential's cell as it was.", "The formation energy leaves out zero-point energy, which matters with so much hydrogen.", "The cohesive energy is relative to free atoms, and not to free molecules.", "An organic compound can lie far above the hull and still keep, since its bonds change only over high barriers.", "The groups are judged by their atoms' distances, and leave out bonds to metals.", "A label such as C1 counts that element's sites, in the structure's order.", "The formation energy is relative to graphite, H₂ molecules, O₂ molecules, N₂ molecules and Cl₂ molecules.", "Our list of phases has no other structure of this formula, so none was compared.", "In a crystal of molecules, the gap in r²SCAN+rVV10 was typically 35 to 45% narrower than by G₀W₀ in our tests."], "structure": {"cell": {"a": 6.106, "b": 7.533, "c": 10.251, "alpha": 100.26, "beta": 89.11, "gamma": 115.36}, "sites": [["C", "2i", 0.0181, 0.4853, 0.3267], ["C", "2i", 0.0867, 0.3547, 0.9844], ["C", "2i", 0.1489, 0.6961, 0.0658], ["C", "2i", 0.2091, 0.3159, 0.6389], ["C", "2i", 0.2046, 0.8153, 0.4664], ["C", "2i", 0.2334, 0.548, 0.0482], ["C", "2i", 0.298, 0.8991, 0.1376], ["H", "2i", 0.1455, 0.623, 0.7356], ["H", "2i", 0.1523, 0.2406, 0.9746], ["H", "2i", 0.1591, 0.1798, 0.679], ["H", "2i", 0.1367, 0.8576, 0.5603], ["H", "2i", 0.2932, 0.3036, 0.5449], ["H", "2i", 0.2702, 0.2811, 0.2729], ["H", "2i", 0.284, 0.9454, 0.4184], ["H", "2i", 0.3391, 0.4425, 0.7092], ["H", "2i", 0.3415, 0.765, 0.4853], ["H", "2i", 0.4131, 0.5832, 0.0885], ["O", "2i", 0.1957, 0.4505, 0.3437], ["O", "2i", 0.3683, 0.2048, 0.244], ["N", "2i", 0.0057, 0.6542, 0.3818], ["N", "2i", 0.2062, 0.0209, 0.1794], ["Cl", "2i", 0.3913, 0.0306, 0.8344]], "relaxed_in": "r²SCAN+rVV10", "before_relaxation": {"source": "a measured one from the Crystallography Open Database", "space_group": "P-1", "cell": {"a": 6.202, "b": 7.6, "c": 10.849, "alpha": 100.59, "beta": 92.78, "gamma": 113.52}, "sites": [["C", "2i", 0.0179, 0.4752, 0.3248], ["C", "2i", 0.0813, 0.3545, 0.9877], ["C", "2i", 0.1483, 0.6923, 0.0635], ["C", "2i", 0.1923, 0.3165, 0.6396], ["C", "2i", 0.2247, 0.8, 0.4557], ["C", "2i", 0.2293, 0.5439, 0.0499], ["C", "2i", 0.2997, 0.8947, 0.1345], ["H", "2i", 0.1188, 0.6196, 0.7263], ["H", "2i", 0.1369, 0.2566, 0.9801], ["H", "2i", 0.1531, 0.2018, 0.6743], ["H", "2i", 0.185, 0.8387, 0.5377], ["H", "2i", 0.2469, 0.2945, 0.5594], ["H", "2i", 0.28, 0.251, 0.263], ["H", "2i", 0.2814, 0.9111, 0.4168], ["H", "2i", 0.3151, 0.4274, 0.6965], ["H", "2i", 0.3462, 0.7533, 0.4644], ["H", "2i", 0.3839, 0.5728, 0.0829], ["O", "2i", 0.1874, 0.4343, 0.3386], ["O", "2i", 0.3723, 0.196, 0.2398], ["N", "2i", 0.0157, 0.6446, 0.3773], ["N", "2i", 0.2074, 0.0116, 0.1757], ["Cl", "2i", 0.3956, 0.0369, 0.8407]]}}, "values": {"formation_energy_eV_per_atom": -0.221, "energy_above_hull_meV_per_atom": 317, "cohesive_energy_eV_per_atom": 4.49, "band_gap_eV": 2.88, "gap_is_direct": false, "least_direct_gap_eV": 2.93, "density_g_per_cm3": 1.51, "volume_Å3_per_atom": 9.51, "magnetic_order": "none", "covalent_groups_of_non_metals_per_formula_unit": {"C3H7NO": 2, "C8H6Cl2N2O2": 1}, "dimensions_of_bonding": 0, "is_polar": false, "nearest_neighbours_Å": {"H–O": 1.0, "C–H": 1.08, "C–O": 1.24, "C–N": 1.28, "C–C": 1.38, "C–Cl": 1.75}, "neighbours": {"C1": "1 H at 1.10 Å, 1 O at 1.24 Å and 1 N at 1.33 Å (O–C–N 124°)", "C2 and C6": "1 H at 1.08 Å and 2 C at 1.38 to 1.40 Å (C–C–C 120 to 121°)", "C3": "3 C (2 at 1.40 and 1 at 1.46 Å)", "C4 and C5": "3 H at 1.09 Å and 1 N at 1.45 Å", "C7": "1 N at 1.28 Å, 1 C at 1.46 Å (N–C–C 122°) and 1 Cl at 1.75 Å", "H1, H2, H3, H4, H5, H7, H8, H9 and H10": "1 C at 1.08 to 1.10 Å", "H6": "1 O at 1.00 Å, facing 1 O at 1.59 Å (O–H···O 162°)", "O1": "1 C at 1.24 Å", "O2": "1 H at 1.00 Å and 1 N at 1.36 Å", "N1": "3 C (1 at 1.33 and 2 at 1.45 Å)", "N2": "1 C at 1.28 Å and 1 O at 1.36 Å (C–N–O 115°)", "Cl": "1 C at 1.75 Å"}, "lowest_mixture_of_other_formulas": [{"formula": "C", "share_of_atoms": 0.307}, {"formula": "NH4Cl", "space_group": "P-43m", "share_of_atoms": 0.273, "formation_energy_eV_per_atom": -0.706, "structure_is_from": "the Materials Project"}, {"formula": "(NH4)2CO3·H2O", "space_group": "Pnma", "share_of_atoms": 0.193, "formation_energy_eV_per_atom": -0.855, "structure_is_from": "OQMD"}, {"formula": "NH3·H2O", "space_group": "Pbca", "share_of_atoms": 0.159, "formation_energy_eV_per_atom": -0.675}, {"formula": "H2O", "space_group": "R-3", "share_of_atoms": 0.068, "formation_energy_eV_per_atom": -1.067, "structure_is_from": "the Materials Project"}], "energy_above_that_mixture_meV_per_atom": 317}, "measured": ["Measured at 294 K: a = 6.202 Å, b = 7.600 Å, c = 10.849 Å, α = 100.59°, β = 92.78° and γ = 113.52° (Liu et al., Acta Crystallographica E, 2005; COD 2206216). The relaxed volume is 8.4% smaller. In the measured cell, the relaxed fractional coordinates put every atom but H within 0.23 Å of its measured place, and every H within 0.45 Å. A measured place of H is often rough, above all where it was found with X-rays, which hardly see H and put it too near the atom that it is bonded to.", "Measured: volume 10.38 Å³/atom (294 K, diffraction)."], "notes_on_the_results": {"notes": ["DFT reaches this structure both by itself and after a learned potential has taken the relaxation's first steps. No distortion of lower symmetry was looked for, except any that an order of spins or orbitals brings, so the crystal may be unstable against one.", "Its volume ends 8% smaller than in the measured structure from which it began. The calculation leaves out thermal and zero-point expansion.", "The strongest bonds, judged by their lengths, form separate C₈H₆O₂N₂Cl₂ and C₃H₇ON groups, and the shortest contact between those is H–O at 1.59 Å. Between atoms other than H it is O–O at 2.56 Å.", "No moments survive from a start with parallel spins.", "The band gap is indirect, from the zone-boundary point k = (0.5, 0, 0) to a point near k = (0.19, −0.28, 0.27). The least direct gap lies at the zone-boundary point k = (0, 0.5, −0.5). Here k is in the reciprocal axes of the conventional cell."]}, "run_times": {"relaxation_and_ground_state": ["The learned potential PET-MAD, first guess at the structure, which DFT may not use (44 atoms): 24 s on 4 vCPUs (AMD EPYC).", "r²SCAN+rVV10 single point, 2 runs (44 atoms, 24 k-points, spin-polarised): 9 to 12 s each on 16 vCPUs (AMD EPYC).", "r²SCAN+rVV10 relaxation, 5 runs (44 atoms): from 9 s (24 k-points, 2 steps) to 35 s (24 k-points, 18 steps) on 16 vCPUs (AMD EPYC), summing to 94 s.", "r²SCAN+rVV10 single point with band energies, 3 runs (44 atoms, 24 k-points): from 8 s (bands at 15 k-points) to 26 s (bands at 83 k-points) on 16 vCPUs, summing to 51 s.", "Together these used 46 vCPU-minutes."]}}